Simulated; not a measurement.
{"formula": "Pb(AsF6)2", "space_group": "P-4m2", "property": "refractive index and optical absorption", "method": {"name": "r²SCAN+rVV10 by independent particles, moved to HSE06's gap, without excitons, local fields, phonons or spin–orbit coupling", "program": "dft", "known_error": "In our tests on 54 crystals with direct gaps over 1.2 eV, it missed the refractive index measured below the gap by 3% on average, while Abbe numbers were about a quarter too high, and absorption near the edge was often only half the measured."}, "notes": ["Local fields would lower the index and the absorption most for light polarised perpendicular to its layers. In our tests on four layered semiconductors, that index less the one within the layers was 0.2 to 0.6 too high, so a large birefringence may be half the real one, and a small one many times too small or of the wrong sign. If p, d or f levels of Pb form a band edge, spin–orbit coupling mixes them, which can brighten a weak or forbidden transition, though not one that parity forbids, and can shrink the spread between polarisations.", "The onsets share the error of HSE06's gap. In our tests on ten halides of Tl or Pb, HSE06 without spin–orbit coupling missed the measured gap by 0.3 eV on average, either way.", "In our tests on five halides of Tl or Pb, HSE06's gap with the coupling was 0.4 to 1.0 eV narrower than the measured one.", "The remaining notes are on the crystal's structure and ground state.", "Without spin–orbit coupling, the gap in r²SCAN+rVV10 of a halide of Tl or Pb is typically about 10% too narrow.", "With spin–orbit coupling a gap in r²SCAN+rVV10 is usually too narrow, so it needn't be nearer the real one than the gap without."], "caution": "Some of these results are doubtful; see the notes after them.", "values": {"refractive_index_at_long_wavelengths": 1.48, "electronic_permittivity": 2.18, "refractive_index_at_589_nm": 1.49, "birefringence_at_long_wavelengths": 0.002, "birefringence_at_589_nm": 0.002, "abbe_number": 67, "onset_of_direct_absorption_at_1_per_μm_eV": 7.92, "onset_above_band_gap_eV": 0.6, "onset_of_direct_absorption_at_10_per_μm_eV": 7.97, "direct_absorption_at_589_nm_per_μm": 0, "efficiency_of_an_ideal_solar_cell_0.5_μm_thick_by_direct_absorption_percent": 0.0}, "structure": {"cell": {"a": 5.463, "c": 7.559}, "sites": [["Pb", "1a", 0, 0, 0], ["As", "2g", 0, 0.5, 0.265], ["F", "2g", 0, 0.5, 0.0258], ["F", "2g", 0, 0.5, 0.488], ["F", "8l", 0.2219, 0.2717, 0.2494]], "relaxed_in": "r²SCAN+rVV10", "starting_structure": "a calculated one, made by putting other elements into a structure from the Materials Project or the Crystallography Open Database and relaxing it with the learned potential PET-OMat"}, "ground_state": {"method": "r²SCAN+rVV10", "program": "dft", "energy_above_hull_meV_per_atom": 6, "magnetic_order": "none"}, "notes_on_the_results": {"notes": ["Every transition is moved up by 1.21 eV, which makes the least direct gap 7.84 eV, as in HSE06. The band gap in HSE06 is 7.32 eV, and without phonons nothing is absorbed between the two.", "The transition across r²SCAN+rVV10's least direct gap, at Γ, is forbidden or nearly so: its Kane energy 2|p|²/m is under 0.01 eV. The first transition at that point whose mean Kane energy is 1 eV or more lies 0.75 eV higher.", "Some polarisation reaches 1 per μm at 7.92 eV, and at 8.02 eV all of them do, a spread of 0.10 eV. By axis, it is first reached at 7.92 eV across c and 8.02 eV along c.", "Up to 15 eV, the mean ε₂, smoothed by 0.1 eV, has 5 peaks, of which the lowest in energy and the most prominent are 2.2 at 8.1 eV, 3.9 at 9.5 eV, 1.3 at 10.9 eV and 2.1 at 12.9 eV.", "Spin–orbit coupling, which is left out, narrows the least direct gap by 1.08 eV, and may move the onsets by as much."]}, "run_times": {"this_property": ["HSE06 single point (15 atoms, 32 k-points): 12 s on 16 vCPUs (AMD EPYC).", "r²SCAN+rVV10 single point with independent-particle optics (15 atoms, 72 k-points, 119 bands, k·p interpolation between the k-points): 64 s on 4 vCPUs (AMD EPYC).", "r²SCAN+rVV10 single point with independent-particle optics (15 atoms, 72 k-points, 1 k-point for the optics, 36 empty bands): 28 s on 4 vCPUs (AMD EPYC).", "Together these used 9.3 vCPU-minutes."]}}